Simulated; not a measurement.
{"formula": "BiNbO4", "space_group": "Cmc2_1", "property": "orbital make-up of the electronic states", "method": {"name": "r²SCAN, with Löwdin's projections of the states", "program": "our DFT code", "known_error": "In our tests on 61 crystals, our DFT code and VASP agreed within 0.05 eV on a centre and 1 point on a share nine times in ten, but another choice of orbitals often changes a share by 10 to 60% of itself, and typically moves a centre by 0.1 eV, or by 0.3 for an early metal's d and 0.7 for a metal's p."}, "notes": ["Our DFT code projects the states on free atoms' orbitals, made orthogonal by Löwdin's method, and our own script averages over energy, so counts and shares are approximate.", "A shell's centre is the mean energy of the middle 80% of its filled states, over all its element's atoms, and its marks are the means around their 10% and 90% points. Its count includes its share of the bonds, so a formally empty shell has one too.", "What a shell has below the lowest energy that is counted, as in the 2s bands of N, O and F, is left out, so its count can be short.", "Energies are from the valence-band top, and states are counted down to −12 eV, or −17 for Bi 6s. A shell may have gaps between its marks, so its centre is a mean and needn't be a level. Weight in a distant band can pull a mark far out, and the centre too.", "The shares of the highest filled and the lowest empty state are means over any states that are degenerate with them. Those within 0.3 eV can differ, since a flatter band nearby can outweigh that state.", "The rest of the states lies in shells that aren't named, such as most elements' outer s, or in no orbital, as between the atoms. Most metals' empty p shells aren't projected on, so their neighbours' counts and shares take in part of that weight.", "These states are calculated without spin–orbit coupling, which would split Bi 6p.", "The remaining notes are on the crystal's structure and ground state.", "With spin–orbit coupling a gap in r²SCAN is usually too narrow, so it needn't be nearer the real one than the gap without."], "caution": "The crystal's structure or ground state is in some doubt; see the notes after the results.", "values": {"filled_shells": {"Bi 6s": {"electrons_per_atom": 1.8, "centre_eV": -7.97, "lower_mark_eV": -9.8, "upper_mark_eV": -0.8}, "Bi 6p": {"electrons_per_atom": 1.2, "centre_eV": -3.46, "lower_mark_eV": -5.1, "upper_mark_eV": -1.2}, "Nb 4d": {"electrons_per_atom": 2.5, "centre_eV": -3.9, "lower_mark_eV": -5.3, "upper_mark_eV": -2.0}, "O 2p": {"electrons_per_atom": 4.9, "centre_eV": -2.51, "lower_mark_eV": -4.9, "upper_mark_eV": -0.7}}, "shares_within_0.3_eV_of_the_valence_band_top_percent": {"O 2p": 86, "Bi 6s": 9, "Bi 6p": 3, "Nb 4d": 1, "the rest": 2}, "shares_within_0.3_eV_of_the_conduction_band_bottom_percent": {"Nb 4d": 83, "O 2p": 12, "Bi 6p": 3, "the rest": 2}, "shares_of_the_highest_filled_state_percent": {"O 2p": 90, "Bi 6s": 7, "Bi 6p": 1, "the rest": 1}, "shares_of_the_lowest_empty_state_percent": {"Nb 4d": 87, "O 2p": 9, "Bi 6p": 3, "the rest": 1}}, "structure": {"cell": {"a": 3.915, "b": 15.106, "c": 5.645}, "sites": [["Bi", "4a", 0, 0.1923, 0], ["Nb", "4a", 0, 0.4177, 0.0444], ["O", "4a", 0, 0.0933, 0.582], ["O", "4a", 0, 0.3009, 0.276], ["O", "4a", 0, 0.3241, 0.806], ["O", "4a", 0, 0.4805, 0.3622]], "relaxed_in": "r²SCAN", "starting_structure": "a calculated one from the Open Quantum Materials Database"}, "ground_state": {"method": "r²SCAN", "program": "our DFT code", "energy_above_hull_meV_per_atom": 25, "magnetic_order": "none"}, "notes_on_the_results": {"notes": ["The remaining notes are on the crystal's structure and ground state.", "The crystal lies 25 meV per atom above another structure of this formula, a measured one (COD 1532718) in space group Pnna.", "Without spin–orbit coupling, a wide gap in r²SCAN of an oxide of Bi is typically within about 10% of the measured edge of absorption."]}, "run_times": {"this_property": ["Our DFT code, r²SCAN single point with density of states (12 atoms, 245 k-points, 2,250-point k-mesh for the density of states): 42 s on 16 vCPUs (AMD EPYC)."]}}